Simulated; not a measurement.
{"formula": "NaLiCO3", "space_group": "P-62m", "property": "Bader charges", "method": {"name": "r²SCAN, with Bader's analysis of the density", "program": "our DFT code", "known_error": "In our tests on over 100 crystals, our DFT code's and VASP's mean charges of an element differed by 0.01 e in the median, and by about 0.3 e at most, in perchlorates, where our DFT code's match a calculation with all the electrons."}, "notes": ["A Bader charge is not an oxidation state: in a salt it's usually smaller, and in an alloy it also counts how the atoms share the space.", "Our own script averages the atoms' charges, and gives any maximum of the density on a bond between two like atoms of a non-metal or metalloid to those atoms.", "The remaining notes are on the crystal's structure and ground state.", "The gap in r²SCAN is typically 20 to 30% too narrow, by our tests."], "structure": {"cell": {"a": 8.305, "c": 3.316}, "sites": [["Na", "3f", 0.3476, 0, 0], ["Li", "3g", 0.7129, 0, 0.5], ["C", "1a", 0, 0, 0], ["C", "2d", "1/3", "2/3", 0.5], ["O", "3f", 0.8452, 0, 0], ["O", "6k", 0.2374, 0.4879, 0.5]], "relaxed_in": "r²SCAN", "starting_structure": "a calculated one from the Open Quantum Materials Database"}, "values": {"mean_charges_e": {"Na": 0.89, "Li": 0.9, "C": 2.36, "O": -1.39}, "mean_basin_volumes_Å3": {"Na": 8.8, "Li": 3.2, "C": 3.2, "O": 16.9}}, "ground_state": {"method": "r²SCAN", "program": "our DFT code", "energy_above_hull_meV_per_atom": 13, "magnetic_order": "none"}, "notes_on_the_results": {"notes": ["The remaining notes are on the crystal's structure and ground state.", "The crystal lies 13 meV per atom above another structure of this formula, a measured one (COD 2004377) in space group P1."]}, "run_times": {"this_property": ["Our DFT code, r²SCAN single point with Bader charges (18 atoms, 275 k-points): 16 s on 4 vCPUs (AMD EPYC)."]}}